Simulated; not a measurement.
{"material": "amorphous SiO₂/largely crystalline HfO₂ with an oxide layer of 75% Ca and 25% V", "family": "dipole layers between amorphous silica and largely crystalline hafnia", "design": {"dopant": "Ca", "codopant": "V", "share": 25}, "added_cations_1e14_per_cm2": {"Ca": 5.44, "V": 1.81}, "method": "Learned potentials made this structure. NEP89 quenched the two films, and PET-MAD relaxed them, and then, with every mass set to 25 u, melted the middle of the stack at 5000 K, held it at 3200 K for 4.5 ps, cooled it to 1400 K in 9 ps and then to 100 K, and relaxed it. r²SCAN at 500 eV (PAW, Γ point, dipole correction) then relaxed it for up to 12 steps, towards 0.12 eV/Å. Atoms tagged 0 stayed where the potentials put them, and those tagged 2 moved as one body. The undoped stacks' and crystalline oxides' values were calculated beforehand in the DFT code, with the same PAW files. A threshold shift is the vacuum step of a blank, which is the same stack with a layer of HfO₂, less this stack's.", "check_against_measurements": "This method missed its check: for six elements, differences between mean shifts were 0.32 V off, where 0.25 was allowed and predicting no change gives 0.44. That supports a large change's direction, and not its size. The other quantities are unchecked. No measured shift was compared for Ca. No measured shift was compared for V.", "limits": "There is no silicon channel, gate metal or fixed charge, and the layer was put at the interface by hand. The potentials have no explicit long-range electrostatics. PET-MAD's energies favour large dipoles more than r²SCAN's do, so it probably exaggerates differences between layers. The slab's free faces can set its gap. The melt's height is fixed by an assumed volume for each oxide, which the added thickness mostly repeats.", "note": "This is one small glass. Its step scatters from glass to glass by 0.6 to 1.2 V, depending on the layer, so only the mean of many is a prediction. A state's shares are as the DFT code divides it among the atoms, and another division would give other shares.", "zero_of_the_shifts": "The blank only adds HfO₂ to HfO₂, which should shift nothing, yet its vacuum step lies 0.26 ± 0.05 V from that of the stack with no layer, for an unknown cause. So the zero of these shifts is unsure by about that much, and those from the blank were mostly more negative than the measured ones.", "threshold_shift_of_all_cells_V": {"mean": -0.585, "standard_error": 0.078, "cells": 127, "mean_from_the_stack_with_no_layer": -0.326}, "r2SCAN": {"vacuum_step_hafnia_less_silica_eV": -0.483, "slab_gap_eV": 2.438, "highest_filled_state_shares": {"Si": 0.0, "O": 0.94, "Hf": 0.04, "V": 0.0, "Ca": 0.02}, "lowest_empty_state_shares": {"Si": 0.01, "O": 0.28, "Hf": 0.02, "V": 0.69, "Ca": 0.0}, "threshold_shift_V": -1.061, "largest_force_left_eV_per_angstrom": 0.113, "dopants": {"Ca": {"effective_coordination_number": 5.03, "oxygen_bond_angstrom": 2.335, "share_of_its_oxygens_on_Si": 0.25, "share_of_its_oxygens_on_Hf": 0.75}, "V": {"effective_coordination_number": 4.22, "oxygen_bond_angstrom": 1.743, "share_of_its_oxygens_on_Si": 0.11, "share_of_its_oxygens_on_Hf": 0.78}}, "Si_O_Si_bridges": 45, "oxygens_on_one_Si": 6, "O_O_bonds": 0}, "structure_from_the_learned_potentials": {"cell_angstrom": [10.5, 10.5, 29.0], "elements": "Si O Si Si Si O O O O Si O O Si O O O O O Si O O Si O O Si Si O Si O Si O O O O Si O O Si O Si O O O Si Si O Si Si Si O Si O O O Si O O O O O O O O Si O O O O O Si O O Hf O Hf O O O O O O Hf O O O Hf Hf O Hf O O Hf Hf Hf O O Hf O Hf O O Hf Hf Hf O Hf O O O Hf O O Hf Hf Hf O O O O O O Hf O O Hf O O O O O O O O O O Hf O O Hf Hf O O O O O O V Ca Ca O O Ca Ca O Ca Ca O O O O O O V", "tags": "0000100111000100000111001101100111011011100001101100001110011011110010002212121222122121222221112111211221222211221221211221112222211111121111111111111111111111111", "positions_angstrom": [[8.664, 9.329, 6.331], [10.185, 8.838, 6.27], [7.684, 6.596, 6.184], [7.259, 2.282, 8.61], [8.683, 8.853, 11.322], [2.057, 10.131, 6.252], [5.978, 1.662, 7.816], [2.756, 5.552, 11.408], [4.61, 7.386, 12.039], [2.794, 2.384, 9.182], [9.453, 3.037, 5.337], [3.985, 9.291, 7.727], [4.941, 5.082, 6.357], [10.01, 9.167, 10.427], [10.035, 4.465, 7.586], [1.264, 8.725, 8.316], [8.048, 9.364, 7.851], [1.68, 3.224, 8.383], [7.469, 8.053, 8.65], [3.617, 9.834, 12.69], [3.629, 7.287, 9.6], [2.077, 9.845, 12.195], [6.226, 5.941, 5.841], [8.746, 0.332, 5.72], [5.285, 4.346, 9.255], [4.05, 6.382, 10.894], [8.416, 2.32, 7.494], [8.553, 1.427, 11.244], [4.18, 3.179, 9.406], [5.539, 1.998, 6.27], [4.389, 0.881, 6.0], [0.462, 6.096, 12.669], [8.547, 7.949, 12.642], [7.669, 1.436, 9.892], [3.386, 0.126, 7.041], [2.214, 2.106, 10.658], [0.525, 4.793, 10.114], [2.026, 5.938, 6.204], [8.328, 10.381, 11.794], [4.872, 9.016, 11.991], [6.785, 3.752, 9.13], [6.88, 1.986, 5.348], [7.811, 8.13, 5.583], [4.512, 8.522, 9.028], [0.859, 4.606, 8.5], [10.104, 1.672, 10.802], [0.938, 2.053, 11.649], [1.22, 8.806, 6.694], [1.179, 5.843, 11.189], [5.214, 5.325, 10.542], [9.922, 4.499, 5.957], [8.8, 5.603, 5.562], [1.813, 5.718, 7.805], [5.887, 7.891, 8.51], [0.975, 7.306, 13.736], [0.69, 3.203, 12.711], [6.094, 9.256, 12.999], [4.932, 5.23, 7.961], [3.539, 5.602, 5.739], [2.042, 9.649, 10.591], [1.354, 0.731, 12.626], [0.9, 5.006, 5.441], [4.893, 9.409, 10.393], [0.942, 8.695, 9.874], [7.735, 8.125, 10.225], [1.263, 8.635, 12.861], [4.967, 3.49, 6.046], [1.839, 7.519, 5.951], [1.036, 7.197, 10.379], [8.409, 1.913, 5.923], [7.998, 6.759, 7.798], [3.024, 1.074, 8.285], [6.296, 5.199, 22.137], [7.407, 3.449, 21.847], [4.716, 10.234, 19.584], [10.129, 10.447, 21.649], [7.686, 8.794, 15.438], [7.738, 1.7, 23.661], [9.486, 3.061, 15.019], [4.929, 1.696, 23.613], [10.128, 3.442, 21.645], [3.631, 10.446, 23.236], [3.042, 0.163, 18.45], [2.159, 10.446, 21.844], [7.409, 10.451, 21.847], [2.035, 8.712, 18.335], [1.044, 1.696, 22.126], [3.715, 5.422, 19.528], [1.046, 8.696, 22.128], [2.487, 8.697, 23.658], [2.486, 1.699, 23.652], [8.883, 3.446, 23.234], [1.046, 5.195, 22.127], [9.833, 3.458, 19.412], [5.724, 1.655, 19.935], [9.548, 0.31, 15.052], [6.296, 8.7, 22.135], [8.563, 0.041, 17.76], [9.907, 7.004, 19.362], [8.906, 5.248, 19.162], [4.88, 10.449, 21.653], [5.134, 6.874, 19.528], [2.106, 5.084, 18.418], [8.883, 10.449, 23.236], [7.74, 5.197, 23.663], [1.865, 1.807, 17.89], [10.181, 1.697, 23.605], [4.93, 5.198, 23.611], [2.158, 6.946, 21.845], [6.293, 1.7, 22.136], [0.018, 7.728, 14.938], [0.774, 3.679, 17.95], [3.632, 6.945, 23.237], [3.629, 3.446, 23.236], [9.792, 10.42, 19.457], [10.126, 6.945, 21.645], [4.93, 8.696, 23.608], [3.193, 3.158, 18.589], [2.486, 5.196, 23.657], [7.742, 5.777, 14.544], [6.099, 3.372, 17.966], [8.886, 6.947, 23.236], [7.74, 8.703, 23.662], [8.677, 3.001, 17.626], [4.925, 3.633, 19.519], [6.067, 6.815, 17.84], [4.878, 6.947, 21.652], [10.181, 5.194, 23.602], [4.878, 3.447, 21.653], [2.158, 3.448, 21.84], [10.182, 8.692, 23.604], [6.167, 5.169, 20.084], [0.887, 8.793, 19.995], [6.076, 8.746, 20.021], [2.707, 1.583, 16.07], [7.091, 7.519, 14.078], [0.838, 5.15, 20.031], [7.408, 6.95, 21.852], [7.145, 1.636, 18.228], [9.626, 9.036, 16.18], [5.759, 0.028, 17.896], [3.31, 5.763, 16.706], [0.165, 1.612, 16.825], [8.839, 8.683, 19.775], [8.092, 2.332, 12.47], [0.468, 9.753, 17.627], [3.569, 7.025, 15.622], [4.215, 0.07, 16.243], [7.237, 8.69, 18.014], [1.184, 6.894, 18.122], [2.412, 6.786, 14.309], [7.549, 5.208, 17.204], [9.086, 4.306, 13.258], [9.124, 7.512, 17.477], [1.014, 1.865, 14.64], [7.578, 0.409, 13.952], [8.593, 1.688, 19.751], [0.739, 1.6, 19.758], [7.313, 1.548, 16.014], [3.144, 8.513, 16.438], [5.113, 7.181, 14.953], [3.704, 8.386, 19.389], [9.088, 1.908, 16.154]]}, "structure_after_r2SCAN": {"cell_angstrom": [10.5, 10.5, 29.0], "elements": "Si O Si Si Si O O O O Si O O Si O O O O O Si O O Si O O Si Si O Si O Si O O O O Si O O Si O Si O O O Si Si O Si Si Si O Si O O O Si O O O O O O O O Si O O O O O Si O O Hf O Hf O O O O O O Hf O O O Hf Hf O Hf O O Hf Hf Hf O O Hf O Hf O O Hf Hf Hf O Hf O O O Hf O O Hf Hf Hf O O O O O O Hf O O Hf O O O O O O O O O O Hf O O Hf Hf O O O O O O V Ca Ca O O Ca Ca O Ca Ca O O O O O O V", "tags": "0000100111000100000111001101100111011011100001101100001110011011110010002212121222122121222221112111211221222211221221211221112222211111121111111111111111111111111", "positions_angstrom": [[8.664, 9.329, 6.331], [10.185, 8.838, 6.27], [7.684, 6.596, 6.184], [7.259, 2.282, 8.61], [8.72, 8.791, 11.302], [2.057, 10.131, 6.252], [5.978, 1.662, 7.816], [2.756, 5.465, 11.314], [4.498, 7.374, 12.012], [2.803, 2.386, 9.172], [9.453, 3.037, 5.337], [3.985, 9.291, 7.727], [4.941, 5.082, 6.357], [10.042, 9.12, 10.418], [10.035, 4.465, 7.586], [1.264, 8.725, 8.316], [8.048, 9.364, 7.851], [1.68, 3.224, 8.383], [7.469, 8.053, 8.65], [3.68, 9.852, 12.684], [3.625, 7.273, 9.554], [2.138, 9.814, 12.19], [6.226, 5.941, 5.841], [8.746, 0.332, 5.72], [5.292, 4.346, 9.251], [4.022, 6.362, 10.852], [8.416, 2.32, 7.494], [8.573, 1.355, 11.213], [4.188, 3.18, 9.398], [5.539, 1.998, 6.27], [4.389, 0.881, 6.0], [0.488, 6.047, 12.628], [8.628, 7.875, 12.609], [7.682, 1.411, 9.867], [3.386, 0.126, 7.041], [2.238, 2.056, 10.635], [0.475, 4.779, 10.09], [2.026, 5.938, 6.204], [8.324, 10.313, 11.74], [4.893, 8.968, 11.99], [6.792, 3.748, 9.135], [6.88, 1.986, 5.348], [7.811, 8.13, 5.583], [4.512, 8.522, 9.028], [0.859, 4.606, 8.5], [10.129, 1.572, 10.769], [0.956, 1.984, 11.606], [1.22, 8.806, 6.694], [1.181, 5.796, 11.154], [5.229, 5.336, 10.529], [9.922, 4.499, 5.957], [8.8, 5.603, 5.562], [1.813, 5.718, 7.805], [5.887, 7.891, 8.51], [1.076, 7.219, 13.684], [0.735, 3.189, 12.606], [6.14, 9.119, 12.984], [4.932, 5.23, 7.961], [3.539, 5.602, 5.739], [2.083, 9.617, 10.585], [1.392, 0.693, 12.609], [0.9, 5.006, 5.441], [4.919, 9.384, 10.395], [0.977, 8.663, 9.877], [7.762, 8.067, 10.215], [1.383, 8.56, 12.832], [4.967, 3.49, 6.046], [1.839, 7.519, 5.951], [1.078, 7.157, 10.349], [8.409, 1.913, 5.923], [7.998, 6.759, 7.798], [3.024, 1.074, 8.285], [6.494, 4.965, 21.981], [7.605, 3.215, 21.69], [4.918, 10.002, 19.432], [10.326, 10.212, 21.493], [7.791, 8.671, 15.4], [7.936, 1.466, 23.504], [9.644, 2.963, 14.889], [5.127, 1.462, 23.456], [10.326, 3.208, 21.489], [3.829, 10.212, 23.08], [3.246, -0.067, 18.309], [2.357, 10.211, 21.688], [7.607, 10.217, 21.691], [2.226, 8.489, 18.199], [1.242, 1.462, 21.97], [3.91, 5.189, 19.35], [1.244, 8.462, 21.972], [2.685, 8.463, 23.502], [2.684, 1.465, 23.496], [9.081, 3.212, 23.078], [1.243, 4.961, 21.971], [10.041, 3.247, 19.274], [5.931, 1.422, 19.78], [9.645, 0.179, 14.912], [6.494, 8.466, 21.979], [8.762, -0.186, 17.62], [10.106, 6.793, 19.208], [9.111, 5.031, 19.014], [5.078, 10.215, 21.497], [5.324, 6.64, 19.376], [2.298, 4.851, 18.261], [9.081, 10.214, 23.08], [7.938, 4.963, 23.507], [2.056, 1.562, 17.754], [10.379, 1.463, 23.449], [5.128, 4.964, 23.455], [2.356, 6.712, 21.689], [6.491, 1.465, 21.98], [0.144, 7.634, 14.886], [0.974, 3.444, 17.8], [3.83, 6.711, 23.081], [3.827, 3.212, 23.08], [9.983, 10.201, 19.347], [10.324, 6.711, 21.489], [5.127, 8.462, 23.452], [3.384, 2.917, 18.437], [2.684, 4.962, 23.501], [7.887, 5.656, 14.489], [6.299, 3.152, 17.821], [9.083, 6.712, 23.08], [7.937, 8.468, 23.506], [8.891, 2.788, 17.492], [5.115, 3.402, 19.366], [6.228, 6.6, 17.669], [5.076, 6.712, 21.496], [10.379, 4.96, 23.446], [5.076, 3.212, 21.497], [2.356, 3.214, 21.684], [10.379, 8.457, 23.448], [6.358, 4.94, 19.92], [1.078, 8.56, 19.844], [6.262, 8.511, 19.864], [2.926, 1.376, 15.94], [7.209, 7.387, 14.062], [1.039, 4.913, 19.872], [7.606, 6.716, 21.696], [7.339, 1.421, 18.082], [9.764, 8.963, 16.128], [5.954, -0.195, 17.739], [3.462, 5.501, 16.515], [0.376, 1.46, 16.602], [9.03, 8.471, 19.644], [8.117, 2.259, 12.434], [0.697, 9.621, 17.503], [3.703, 6.798, 15.474], [4.411, -0.15, 16.085], [7.413, 8.461, 17.887], [1.385, 6.673, 17.974], [2.504, 6.613, 14.194], [7.73, 4.994, 17.085], [9.115, 4.218, 13.168], [9.326, 7.345, 17.354], [1.285, 1.99, 14.566], [7.64, 0.269, 13.914], [8.792, 1.468, 19.606], [0.94, 1.371, 19.608], [7.493, 1.397, 15.904], [3.32, 8.279, 16.295], [5.24, 6.954, 14.786], [3.899, 8.154, 19.214], [9.283, 1.761, 15.982]]}, "run_times": ["melt and quench of 2 cells with the learned potential PET-MAD, 64 runs (163 atoms): 2,409 to 5,309 s each on 4 vCPUs (AMD EPYC, Intel Xeon).", "r²SCAN relaxation, 127 runs (163 atoms): 123 to 1,104 s each on 16 vCPUs (AMD EPYC, Intel Xeon).", "HSE06 single point, 4 runs (163 atoms): 705 to 958 s each on 16 vCPUs (AMD EPYC, Intel Xeon)."]}